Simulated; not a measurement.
{"formula": "YbCuSi", "space_group": "P6_3/mmc", "property": "magnetic moments under pressure", "method": {"name": "r²SCAN, from cells of slightly less and more volume with the shape and atoms relaxed, at 0 K", "program": "dft", "known_error": "In our tests of r²SCAN on three strongly magnetic metals, the net moment's fall with pressure was within 12% of the measured one in two of them, but three times too small in YFe₂, and in 29 crystals whose d ln m/d ln V was 1 or more, another meta-GGA found no magnetic order in half, and typically differed by a factor of two in the rest."}, "notes": ["The values leave out spin–orbit coupling.", "The remaining notes are on the crystal's structure and ground state.", "r²SCAN binds trivalent Yb too weakly, by about 0.6 eV for each Yb atom beyond its usual error, and divalent YbCl₂ by 0.4, in our tests against measurement. It also puts Yb's filled 4f levels too high, which narrows the gap of a compound of divalent Yb or closes it."], "caution": "The crystal's structure or ground state is in some doubt; see the notes after the results.", "values": {"log_moment_slope_with_log_volume": -1.96, "hydrostatic_bulk_modulus_GPa": 71.3}, "structure": {"cell": {"a": 4.059, "c": 7.824}, "sites": [["Yb", "2a", 0, 0, 0], ["Cu", "2c", "1/3", "2/3", 0.25], ["Si", "2d", "1/3", "2/3", 0.75]], "relaxed_in": "r²SCAN", "starting_structure": "a measured one from the Crystallography Open Database"}, "ground_state": {"method": "r²SCAN", "program": "dft", "energy_above_hull_meV_per_atom": 0, "magnetic_order": "antiferromagnetic", "kind_of_order_is_decided_in_this_method": false}, "notes_on_the_results": {"notes": ["With 2% less and more volume (steps of 0.02 in ln V), and the shape and atoms relaxed, in the same magnetic order, the pressure changes by +1.48 and −1.37 GPa, which is a bulk modulus of 71.3 GPa. Each 1% of volume changes a by 0.11% and c by 0.79%.", "The integral of the spin density's size, which is 0.15 μB per atom, changes by +3.49% when squeezed and by −4.36% when stretched, so d ln m/d ln V is −1.96.", "The remaining notes are on the crystal's structure and ground state.", "Its volume ends 6% larger and its cell's c ends 9% longer than in the measured structure from which it began, which is beyond the usual error.", "Learned potentials relaxed some other structures of this formula and put them higher, and DFT didn't calculate them, so one may still be lower.", "The magnetic order is undecided, since the lowest states are too close to rank with confidence. DFT often gives a metal weak moments that the real one lacks, so this one's may not be real.", "Spin–orbit coupling takes the ground state's density of states at the Fermi level from 1.56 to 2.17 per eV per atom. So large a change may come from a sharp peak, and is then unreliable.", "Spin–orbit coupling takes the ground state's largest spin moment from 0.41 to 0.26 μB."]}, "run_times": {"this_property": ["r²SCAN relaxation in a fixed cell, 5 runs (12 atoms, 576 k-points, spin-polarised): from 54 s (1 step) to 1.8 min (3 steps) on 16 vCPUs (AMD EPYC), summing to 7.3 min."]}}